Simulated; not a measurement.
{"formula": "La4GeAs2Se", "space_group": "P2/m", "property": "electric field gradients and quadrupole couplings", "method": {"name": "r²SCAN+rVV10", "program": "dft", "known_error": "In our tests on 74 crystals, 83 quadrupole couplings of various elements lay typically 10% from the measured ones, and within 25% four times in five, though small ones can be far off."}, "notes": ["The gradients are for atoms at rest. Vzz is the tensor's principal value of largest size. A coupling is the size of eQVzz/h, for the isotope's tabulated quadrupole moment Q (Stone, IAEA, INDC(NDS)-0833, 2021). A site's number counts its element's sites in the structure's order."], "caution": "Some of these results are doubtful; see the notes after them.", "values": {"sites": {"La1": {"Vzz_1e21_V_per_m2": -5.57, "asymmetry": 0.02, "isotope": "139La", "quadrupole_coupling_size_MHz": 27.8, "highest_NQR_line_MHz": 5.95}, "La2": {"Vzz_1e21_V_per_m2": 4.44, "asymmetry": 0.11, "isotope": "139La", "quadrupole_coupling_size_MHz": 22.1, "highest_NQR_line_MHz": 4.73}, "Ge": {"Vzz_1e21_V_per_m2": 1.73, "asymmetry": 0.87, "isotope": "73Ge", "quadrupole_coupling_size_MHz": 8.2, "highest_NQR_line_MHz": 1.28}, "As1": {"Vzz_1e21_V_per_m2": 1.06, "asymmetry": 0.59, "Vzz_axis": "at 47° to its shortest bond (to La)", "isotope": "75As", "quadrupole_coupling_size_MHz": 7.98, "highest_NQR_line_MHz": 4.22}, "As2": {"Vzz_1e21_V_per_m2": -1.09, "asymmetry": 0.83, "Vzz_axis": "at 50° to its shortest bond (to La)", "isotope": "75As", "quadrupole_coupling_size_MHz": 8.2, "highest_NQR_line_MHz": 4.54}, "Se": {"Vzz_1e21_V_per_m2": -2.09, "asymmetry": 0.3}}}, "structure": {"cell": {"a": 7.568, "b": 4.355, "c": 7.571, "beta": 109.26}, "sites": [["La", "2m", 0.2427, 0, 0.745], ["La", "2n", 0.2482, 0.5, 0.2519], ["Ge", "1a", 0, 0, 0], ["As", "1f", 0, 0.5, 0.5], ["As", "1g", 0.5, 0, 0.5], ["Se", "1e", 0.5, 0.5, 0]], "relaxed_in": "r²SCAN+rVV10", "starting_structure": "a calculated one from the Alexandria database"}, "ground_state": {"method": "r²SCAN+rVV10", "program": "dft", "energy_above_hull_meV_per_atom": 14, "magnetic_order": "none"}, "notes_on_the_results": {"notes": ["By Löwdin's projections, As1's p orbital along the axis of Vzz holds 1.32 electrons, and the two across it 1.32 each on average; As2's p orbital along the axis of Vzz holds 1.31 electrons, and the two across it 1.31 each on average. These counts move charge from anions to cations, so they compare only between sites with like neighbours, and to about 0.03 electron. In our tests an imbalance of under 0.2 electron followed the gradient poorly.", "At La1, La2, Ge and Se, a coarser mesh of k-points may change the gradient by up to a quarter, or by 0.04 × 10²¹ V/m² where it is small.", "Where the asymmetry is near 1, Vzz's sign and axis say little."]}, "run_times": {"this_property": ["r²SCAN+rVV10 single point with electric field gradients, 2 runs (8 atoms): 19 s (864 k-points) and 40 s (1,760 k-points) on 16 vCPUs (AMD EPYC).", "r²SCAN+rVV10 single point (8 atoms, 384 k-points): 16 s on 16 vCPUs (AMD EPYC).", "Together these used 20 vCPU-minutes."]}}